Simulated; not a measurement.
{"formula": "Ti6AlBi", "space_group": "Amm2", "property": "plasma frequency and Fermi velocity", "method": {"name": "r²SCAN", "program": "The DFT code and BoltzTraP2 26.3.1", "known_error": "In our tests on 28 metals, its plasma frequencies missed the measured ones by 13% in the median and were mostly too high, most of all in the magnets Fe and FeSn, at 1.7 and 2.6 times the measured."}, "notes": ["BoltzTraP2 interpolated the bands from 132 irreducible k-points. The sums over the Fermi surface are at 300 K, without spin–orbit coupling. The plasma frequency is Drude's, unscreened. All electrons are taken to have one mean free path λ, which isn't calculated. Correlations that make electrons heavier are left out.", "These are the figures of the magnetic order that is given, and can change much with that order.", "The remaining notes are on the crystal's structure and ground state.", "r²SCAN can give a metal moments that are too large, or that the real one lacks, and can choose the wrong order."], "structure": {"cell": {"a": 4.723, "b": 6.218, "c": 9.686}, "sites": [["Ti", "2a", 0, 0, 0], ["Ti", "2b", 0.5, 0, 0.2595], ["Ti", "4d", 0, 0.2386, 0.719], ["Ti", "4e", 0.5, 0.2227, 0.5352], ["Al", "2a", 0, 0, 0.458], ["Bi", "2b", 0.5, 0, 0.8011]], "relaxed_in": "r²SCAN", "starting_structure": "a calculated one from the Alexandria database"}, "values": {"plasma_frequency_eV": 1.74, "rms_fermi_velocity_1e5_m_per_s": 1.67, "resistivity_times_mean_free_path_1e-16_ohm_m2": 29.1, "lowest_plasma_frequency_eV": 1.56, "highest_plasma_frequency_eV": 1.83, "resistivity_times_mean_free_path_along_best_axis_1e-16_ohm_m2": 26.5, "resistivity_times_mean_free_path_along_worst_axis_1e-16_ohm_m2": 34.5}, "ground_state": {"method": "r²SCAN", "program": "dft", "energy_above_hull_meV_per_atom": 33, "magnetic_order": "antiferromagnetic"}, "notes_on_the_results": {"notes": ["The plasma frequency is 1.83 eV along a, 1.81 along b and 1.56 along c, with a root mean square of 1.74. On their own k-mesh, these sums have 0.74 states per eV and atom at the Fermi level.", "The resistivity times λ is 26.5 × 10⁻¹⁶ Ω m² along a, 27.4 along b and 34.5 along c, with a harmonic mean of 29.1."]}, "run_times": {"this_property": ["r²SCAN single point with band energies, 3 runs (16 atoms, 336 k-points, spin-polarised): from 53 s (bands at 60 k-points) to 1.7 min (bands at 320 k-points) on 16 vCPUs (AMD EPYC), summing to 3.5 min.", "BoltzTraP2, band interpolation and Boltzmann transport, 2 runs (16 atoms): 4 s (22 bands, 60 irreducible k-points) and 4 s (24 bands, 132 irreducible k-points) on 4 vCPUs (Intel Xeon).", "Together these used 56 vCPU-minutes."]}}